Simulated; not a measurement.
{"formula": "Ag4Zn6F19", "space_group": "C2", "property": "relaxed structure and formation energy", "method": {"name": "r²SCAN", "program": "dft", "known_error": "On oxides and halides in our tests, it missed measured formation enthalpies by 0.07 eV per atom and volumes by 1% on average. Its competing phases and elements may have used any of our builds. Put on one zero, their energies agreed within 0.13 meV per atom in nine of ten, but about one magnetic run in fifty ended in another state."}, "notes": ["A learned potential took the relaxation's first steps, and DFT finished it. No distortion of lower symmetry was looked for, except any that an order of spins or orbitals brings, so the crystal may be unstable against one.", "The hull is built from a list of measured and predicted phases of these elements, in the same method. Most of those were relaxed by a learned potential and then loosely by DFT, which in a few left the potential's cell as it was.", "In our tests the cohesive energies of 22 transition metals missed by 0.4 eV per atom on average, and a compound carries its elements' errors in proportion.", "The states at the Fermi level are averaged over about 0.1 eV.", "A label such as Ag1 counts that element's sites, in the structure's order.", "The formation energy is relative to fcc Ag, hcp Zn and F₂ molecules.", "Our list of phases has no other structure of this formula, so none was compared.", "Without a U, r²SCAN can turn an insulating oxide or halide with moments into a metal.", "r²SCAN can give a metal moments that are too large, or that the real one lacks, and can choose the wrong order."], "structure": {"cell": {"a": 12.798, "b": 9.151, "c": 9.109, "beta": 133.48}, "sites": [["Ag", "4c", 0.1452, 0, 0.5026], ["Ag", "4c", 0.1593, 0.2489, 0.8167], ["Zn", "2a", 0, 0.3138, 0], ["Zn", "2a", 0, 0.9641, 0], ["Zn", "4c", 0.0077, 0.637, 0.178], ["Zn", "4c", 0.1923, 0.6328, 0.6891], ["F", "2b", 0, 0.2048, 0.5], ["F", "2b", 0, 0.5591, 0.5], ["F", "2b", 0, 0.8976, 0.5], ["F", "4c", 0.0123, 0.1383, 0.865], ["F", "4c", 0.0355, 0.4279, 0.851], ["F", "4c", 0.0482, 0.8497, 0.2273], ["F", "4c", 0.1481, 0.6353, 0.1396], ["F", "4c", 0.1658, 0.698, 0.8692], ["F", "4c", 0.1964, 0.5983, 0.4745], ["F", "4c", 0.2107, 0.3165, 0.2522], ["F", "4c", 0.213, 0.9508, 0.1674]], "relaxed_in": "r²SCAN", "before_relaxation": {"source": "a calculated one from the Alexandria database", "space_group": "I23", "cell": {"a": 9.308}, "sites": [["Ag", "8c", 0.1473, 0.1473, 0.1473], ["Zn", "12e", 0.1663, 0.5, 0], ["F", "2a", 0, 0, 0], ["F", "12d", 0.3506, 0, 0], ["F", "24f", 0.0392, 0.2868, 0.3211]]}}, "values": {"formation_energy_eV_per_atom": -2.015, "energy_above_hull_meV_per_atom": 87, "cohesive_energy_eV_per_atom": 3.29, "band_gap_eV": 0.0, "states_at_fermi_level_per_eV_per_atom": 0.27, "unenhanced_sommerfeld_coefficient_mJ_per_K2_per_mol_of_atoms": 0.63, "density_g_per_cm3": 5.08, "volume_Å3_per_atom": 13.35, "magnetic_order": "ferromagnetic", "kind_of_order_is_decided_in_this_method": true, "net_moment_μB_per_formula_unit": 3.0, "dimensions_of_bonding": 3, "is_polar": true, "nearest_neighbours_Å": {"Zn–F": 1.91, "Ag–F": 2.07}, "neighbours": {"Ag1": "7 F at 2.07 to 2.75 Å", "Ag2": "6 F (2 at 2.13 to 2.14 and 4 at 2.40 to 2.44 Å, the nearest two 156° apart)", "Zn1, Zn2 and Zn3": "6 F at 1.96 to 2.10 Å [ZnF₆ octahedron, angles 80 to 117°]", "Zn4": "5 F at 1.91 to 2.02 Å", "F1": "4 Ag (2 at 2.13 and 2 at 2.63 Å, the nearest two 158° apart)", "F2": "2 Zn at 1.91 Å (139° apart)", "F3": "2 Ag at 2.07 Å (126° apart)", "F4": "2 Zn at 2.08 and 2.09 Å (100° apart) and 2 Ag at 2.43 and 2.75 Å", "F5, F6, F10 and F11": "2 Zn at 1.93 to 2.01 Å (111 to 116° apart) and 1 Ag at 2.33 to 2.44 Å", "F7": "2 Zn at 2.05 and 2.10 Å (97° apart) and 2 Ag at 2.44 and 2.70 Å", "F8 and F9": "2 Zn at 1.98 to 2.07 Å and 1 Ag at 2.09 to 2.14 Å"}, "shortest_distances_of_other_pairs_Å": {"Zn–Zn": 3.11, "Ag–Zn": 3.4, "Ag–Ag": 3.56}, "lowest_mixture_of_other_formulas": [{"formula": "ZnF2", "space_group": "P4_2/mnm", "share_of_atoms": 0.517, "formation_energy_eV_per_atom": -2.591, "structure_is_from": "the Materials Project"}, {"formula": "AgF2", "space_group": "Pbca", "share_of_atoms": 0.31, "formation_energy_eV_per_atom": -1.328, "structure_is_from": "the Materials Project"}, {"formula": "AgZnF3", "space_group": "R-3c", "share_of_atoms": 0.172, "formation_energy_eV_per_atom": -2.028, "structure_is_by_analogy": true}], "energy_above_that_mixture_meV_per_atom": 87}, "notes_on_the_results": {"notes": ["The crystal's relaxation began in space group I23 with 29 atoms in the primitive cell, and didn't keep that symmetry.", "Through its 7 F, Ag1 shares edges with 3 Ag and 2 Zn, and corners with 6 Zn. Through its 6 F, Ag2 shares edges with 2 Ag and 2 Zn, and corners with 1 Ag (Ag–F–Ag 158°) and 6 Zn. Through their 6 F, Zn1 to Zn3 each share edges with 2 Ag and 1 Zn, and corners with 4 Ag and 4 Zn (Zn–F–Zn 111 to 122°). Through its 5 F, Zn4 shares corners with 4 Ag and 5 Zn (Zn–F–Zn 111 to 139°).", "Its Fermi level lies about 0.6 eV below a gap of about 2.5 eV, with 3 holes between them for every 29 atoms."]}, "run_times": {"relaxation_and_ground_state": ["The learned potential PET-MAD, first guess at the structure, which DFT may not use (29 atoms): 12 s on 4 vCPUs (AMD EPYC).", "r²SCAN single point, 6 runs (29 atoms): from 15 s (3×3×3 k-mesh, spin-polarised) to 31 s (32 k-points, spin-polarised, light settings) on 4 vCPUs (AMD EPYC), summing to 2.2 min.", "r²SCAN single point, 19 runs (spin-polarised): from 10 s (29 atoms, 32 k-points, light settings) to 6.0 min (116 atoms, 64 k-points) on 16 vCPUs (AMD EPYC), summing to 21 min.", "r²SCAN relaxation, 4 runs (spin-polarised): from 21 s (29 atoms, 5×5×5 k-mesh, 4 steps) to 13 min (116 atoms, 24 k-points, 21 steps) on 16 vCPUs (AMD EPYC), summing to 29 min.", "r²SCAN relaxation (116 atoms, 64 k-points, spin-polarised, 2 steps): 3.5 min on 32 vCPUs (AMD EPYC).", "r²SCAN single point, with its SCF unconverged (116 atoms, 16 k-points, spin-polarised, light settings): 36 min on 16 vCPUs (AMD EPYC).", "r²SCAN single point (116 atoms, 16 k-points, spin-polarised, light settings): 33 min on 32 vCPUs (Intel Xeon).", "r²SCAN single point with band energies, 2 runs (29 atoms, 252 k-points, spin-polarised): 79 s (bands at 18 k-points) and 2.7 min (bands at 185 k-points) on 16 vCPUs (AMD EPYC).", "Together these used 43 vCPU-hours."]}}